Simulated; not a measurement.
{"formula": "TaNi2Te2Se", "space_group": "P2_1/m", "property": "Bader charges", "method": {"name": "r²SCAN+rVV10, with Bader's analysis of the density", "program": "our DFT code", "known_error": "In our tests on over 100 crystals, our DFT code's and VASP's mean charges of an element differed by 0.01 e in the median, and by about 0.3 e at most, in perchlorates, where our DFT code's match a calculation with all the electrons."}, "notes": ["Sites are numbered by element in the order of the structure's list, and are given only where an element's atoms differ by 0.05 e or more.", "A Bader charge is not an oxidation state: in a salt it's usually smaller, and in an alloy it also counts how the atoms share the space.", "Our own script averages the atoms' charges, and gives any maximum of the density on a bond between two like atoms of a non-metal or metalloid to those atoms.", "Electrons between the atoms, as in an electride, count as an atom's unless the density has a maximum there.", "The values leave out spin–orbit coupling."], "values": {"mean_charges_e": {"Ni": -0.07, "Ta": 1.44, "Te": -0.36, "Se": -0.58}, "charges_of_unlike_sites_e": {"Ni1": -0.26, "Ni2": 0.13, "Te1": -0.31, "Te2": -0.41}, "mean_basin_volumes_Å3": {"Ni": 12.5, "Ta": 14.1, "Te": 31.9, "Se": 26.8}}, "structure": {"cell": {"a": 7.346, "b": 3.698, "c": 10.045, "beta": 108.1}, "sites": [["Ni", "2e", 0.0448, 0.25, 0.433], ["Ni", "2e", 0.592, 0.25, 0.0879], ["Ta", "2e", 0.2115, 0.25, 0.7065], ["Te", "2e", 0.7126, 0.25, 0.4918], ["Te", "2e", 0.9606, 0.25, 0.1656], ["Se", "2e", 0.5583, 0.25, 0.8441]], "relaxed_in": "r²SCAN+rVV10", "starting_structure": "a calculated one, made by putting other elements into a structure from the Materials Project or the Crystallography Open Database and relaxing it with the learned potential PET-OMat"}, "ground_state": {"method": "r²SCAN+rVV10", "program": "our DFT code", "energy_above_hull_meV_per_atom": 18, "magnetic_order": "none"}, "run_times": {"this_property": ["Our DFT code, r²SCAN+rVV10 single point with Bader charges (12 atoms, 336 k-points): 30 s on 16 vCPUs (Intel Xeon)."]}}